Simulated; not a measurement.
{"formula": "C13H15N3O2S", "space_group": "P-1", "property": "orbital make-up of the electronic states", "method": {"name": "r²SCAN+rVV10, with Löwdin's projections of the states", "program": "our DFT code", "known_error": "In our tests on 61 crystals, our DFT code and VASP agreed within 0.05 eV on a centre and 1 point on a share nine times in ten, but another choice of orbitals often changes a share by 10 to 60% of itself, and typically moves a centre by 0.1 eV, or by 0.3 for an early metal's d and 0.7 for a metal's p."}, "notes": ["Our DFT code projects the states on free atoms' orbitals, made orthogonal by Löwdin's method, and our own script averages over energy, so counts and shares are approximate.", "A shell's centre is the mean energy of the middle 80% of its filled states, over all its element's atoms, and its marks are the means around their 10% and 90% points. Its count includes its share of the bonds, so a formally empty shell has one too.", "Energies are from the valence-band top, and states are counted down to −12 eV. A shell may have gaps between its marks, so its centre is a mean and needn't be a level. Weight in a distant band can pull a mark far out, and the centre too.", "The shares of the highest filled and the lowest empty state are means over any states that are degenerate with them. Those within 0.3 eV can differ, since a flatter band nearby can outweigh that state.", "The rest of the states lies in shells that aren't named, such as most elements' outer s, or in no orbital, as between the atoms.", "The remaining notes are on the crystal's structure and ground state.", "In a crystal of molecules, the gap in r²SCAN+rVV10 was typically 35 to 45% narrower than by G₀W₀ in our tests."], "caution": "Some of these results are doubtful; see the notes after them.", "structure": {"cell": {"a": 7.517, "b": 8.529, "c": 10.678, "alpha": 82.42, "beta": 71.62, "gamma": 76.83}, "sites": [["C", "2i", 0.0784, 0.4799, 0.2416], ["C", "2i", 0.1278, 0.0259, 0.6104], ["C", "2i", 0.1228, 0.776, 0.0571], ["C", "2i", 0.1421, 0.1751, 0.5414], ["C", "2i", 0.1823, 0.4713, 0.0971], ["C", "2i", 0.2032, 0.6094, 0.0109], ["C", "2i", 0.2515, 0.9556, 0.6841], ["C", "2i", 0.2421, 0.1678, 0.1228], ["C", "2i", 0.2631, 0.3224, 0.0413], ["C", "2i", 0.282, 0.2543, 0.545], ["C", "2i", 0.3714, 0.4497, 0.8416], ["C", "2i", 0.3898, 0.0353, 0.6908], ["C", "2i", 0.4043, 0.1831, 0.6202], ["H", "2i", 0.0324, 0.593, 0.7275], ["H", "2i", -0.0328, 0.7952, 0.0998], ["H", "2i", 0.0168, 0.9658, 0.6082], ["H", "2i", 0.011, 0.6031, 0.2671], ["H", "2i", 0.0413, 0.2314, 0.4874], ["H", "2i", 0.0974, 0.1461, 0.1419], ["H", "2i", 0.158, 0.8646, 0.9745], ["H", "2i", 0.1769, 0.4342, 0.3008], ["H", "2i", 0.1808, 0.7961, 0.1342], ["H", "2i", 0.2423, 0.8387, 0.737], ["H", "2i", 0.293, 0.3717, 0.4936], ["H", "2i", 0.3429, 0.0663, 0.0719], ["H", "2i", 0.2613, 0.1716, 0.2194], ["H", "2i", 0.4357, 0.5435, 0.6482], ["H", "2i", 0.4852, -0.0151, 0.7497], ["O", "2i", 0.2963, 0.8214, 0.3063], ["O", "2i", 0.3347, 0.6505, 0.5065], ["N", "2i", 0.2981, 0.598, 0.882], ["N", "2i", 0.3588, 0.3108, 0.9124], ["N", "2i", 0.4738, 0.4456, 0.7072], ["S", "2i", 0.4185, 0.7171, 0.3746]], "relaxed_in": "r²SCAN+rVV10", "starting_structure": "a measured one from the Crystallography Open Database"}, "values": {"filled_shells": {"C 2p": {"electrons_per_atom": 2.8, "centre_eV": -4.63, "lower_mark_eV": -9.0, "upper_mark_eV": -1.2}, "H 1s": {"electrons_per_atom": 0.7, "centre_eV": -5.21, "lower_mark_eV": -9.7, "upper_mark_eV": -2.9}, "O 2p": {"electrons_per_atom": 4.8, "centre_eV": -3.66, "lower_mark_eV": -7.2, "upper_mark_eV": -2.1}, "N 2p": {"electrons_per_atom": 3.7, "centre_eV": -3.94, "lower_mark_eV": -9.4, "upper_mark_eV": -0.3}, "S 3p": {"electrons_per_atom": 1.5, "centre_eV": -7.57, "lower_mark_eV": -10.7, "upper_mark_eV": -4.3}}, "shares_within_0.3_eV_of_the_valence_band_top_percent": {"C 2p": 50, "N 2p": 39, "H 1s": 6, "O 2p": 1, "the rest": 4}, "shares_within_0.3_eV_of_the_conduction_band_bottom_percent": {"C 2p": 74, "N 2p": 9, "S 3p": 5, "O 2p": 3, "H 1s": 2, "the rest": 8}, "shares_of_the_highest_filled_state_percent": {"C 2p": 60, "N 2p": 30, "H 1s": 7, "O 2p": 1, "the rest": 2}, "shares_of_the_lowest_empty_state_percent": {"C 2p": 76, "S 3p": 6, "O 2p": 4, "N 2p": 4, "H 1s": 1, "the rest": 9}}, "ground_state": {"method": "r²SCAN+rVV10", "program": "our DFT code", "energy_above_hull_meV_per_atom": 198, "magnetic_order": "none"}, "notes_on_the_results": {"notes": ["What a shell has below the lowest energy that is counted, as in the 2s bands of N, O and F, is left out, so its count can be short. That limit may run through a band here, so the marks and centres of S 3p may depend on it.", "The remaining notes are on the crystal's structure and ground state.", "Its volume ends 7% smaller than in the measured structure from which it began. The calculation leaves out thermal and zero-point expansion."]}, "run_times": {"this_property": ["Our DFT code, r²SCAN+rVV10 single point with density of states (68 atoms, 36 k-points, 336-point k-mesh for the density of states): 3.1 min on 16 vCPUs (AMD EPYC)."]}}